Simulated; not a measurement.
{"formula": "La2OSe2", "space_group": "P2_1/c", "property": "refractive index and optical absorption", "method": {"name": "r²SCAN by independent particles, moved to HSE06's gap, without excitons, local fields, phonons or spin–orbit coupling", "program": "dft", "known_error": "In our tests on 54 crystals with direct gaps over 1.2 eV, it missed the refractive index measured below the gap by 3% on average, while Abbe numbers were about a quarter too high, and absorption near the edge was often only half the measured."}, "notes": ["r²SCAN misplaces the f levels of La, so the transitions from or to them are unreliable.", "The onsets share the error of HSE06's gap. In our tests on 150 semiconductors to which it gave 1 to 4 eV, HSE06 missed the measured gap by 0.3 eV on average, and was up to about 1 eV too narrow in ionic ones.", "Coordinates of k are in the reciprocal axes of the conventional cell.", "The remaining notes are on the crystal's structure and ground state.", "The gap in r²SCAN is typically 20 to 30% too narrow, by our tests."], "caution": "Some of these results are doubtful; see the notes after them.", "values": {"refractive_index_at_long_wavelengths": 2.48, "electronic_permittivity": 6.14, "refractive_index_at_589_nm": 2.64, "refractive_index_at_589_nm_by_polarisation": {"at 40° from a": 2.58, "along b": 2.65, "at 30° from c": 2.67}, "birefringence_at_long_wavelengths": 0.074, "birefringence_at_589_nm": 0.093, "abbe_number": 12, "onset_of_direct_absorption_at_1_per_μm_eV": 3.04, "onset_above_band_gap_eV": 0.07, "onset_of_direct_absorption_at_10_per_μm_eV": 3.58, "direct_absorption_at_589_nm_per_μm": 0, "efficiency_of_an_ideal_solar_cell_0.5_μm_thick_by_direct_absorption_percent": 4.0}, "structure": {"cell": {"a": 9.011, "b": 7.487, "c": 7.453, "beta": 99.47}, "sites": [["La", "4e", 0.0761, 0.1432, 0.3227], ["La", "4e", 0.3563, 0.5524, 0.2448], ["O", "4e", 0.1143, 0.0845, 0.6484], ["Se", "4e", 0.1762, 0.6359, 0.561], ["Se", "4e", 0.4213, 0.2243, 0.4719]], "relaxed_in": "r²SCAN", "starting_structure": "a calculated one from the Materials Project"}, "ground_state": {"method": "r²SCAN", "program": "dft", "energy_above_hull_meV_per_atom": 0, "magnetic_order": "none"}, "notes_on_the_results": {"notes": ["Every transition is moved up by 0.48 eV, which makes the least direct gap 3.02 eV, as in HSE06. The band gap in HSE06 is 2.97 eV, and without phonons nothing is absorbed between the two.", "The transition across r²SCAN's least direct gap, at a point near k = (0.49, 0.29, −0.01), is weak: its Kane energy 2|p|²/m is 0.40 eV, as a mean over polarisations. The first transition at that point whose mean Kane energy is 1 eV or more lies 1.21 eV higher.", "Some polarisation reaches 1 per μm at 3.02 eV, and at 3.33 eV all of them do, a spread of 0.32 eV. The first polarisation lies at 3° from c and the last along a, 86° apart.", "Up to 10 eV, the mean ε₂, smoothed by 0.1 eV, has peaks of 8.7 at 4.7 eV and 8.6 at 6.4 eV.", "Sunlight (AM1.5G) offers 2.0 mA/cm² above the band gap of 2.97 eV, of which a film 500 nm thick on a mirror, with no reflection at its front, absorbs 1.6. With only the radiative loss of a perfect absorber with that gap, a film's efficiency would be 4.0%.", "Spin–orbit coupling, which is left out, narrows the band gap by 0.06 eV, and may move the onsets by as much."]}, "run_times": {"this_property": ["HSE06 single point with band energies (20 atoms, 3×3×3 k-mesh, bands at 9 k-points): 46 s on 16 vCPUs (AMD EPYC).", "r²SCAN single point with independent-particle optics (20 atoms, 36 k-points, 307 bands, k·p interpolation between the k-points): 4.3 min on 4 vCPUs (AMD EPYC).", "r²SCAN single point with independent-particle optics (20 atoms, 36 k-points, 1 k-point for the optics, 136 empty bands): 64 s on 4 vCPUs (AMD EPYC).", "Together these used 34 vCPU-minutes."]}}